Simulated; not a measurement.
{"material": "amorphous Ta₇₆Ba₁₅Ge₉ oxide", "nominal_atomic_percent": {"Ba": 4.64, "Ge": 2.79, "O": 69.04, "Ta": 23.53}, "how_its_cells_were_made": "The learned potential PET-MAD-S 1.6 cooled 6 melts of about 102 atoms (starting temperature 4200 to 4500 K) at 93 to 98 K/ps, with its pressure corrected to DFT's, to 45% of their starting temperature, and then to 300 K in a few ps. VASP, in r²SCAN+rVV10 without spin, then relaxed each glass's atoms and volume at 0 K. Springs kept the hot anions from pairing. So fast a quench leaves more disorder than a real glass has, and the composition may really crystallise or unmix.", "cell": "Number 5 of 6. One cell's values scatter about the glass's.", "atoms_in_the_cell": {"Ba": 5, "Ge": 3, "O": 71, "Ta": 24}, "structure": {"method": "A learned potential's quench, last relaxed in r²SCAN+rVV10 by our DFT code.", "cubic_cell_side_angstrom": 11.667, "positions_angstrom": {"Ba": [[2.47, 10.81, 4.08], [4.62, 7.3, 2.63], [8.42, 3.69, 11.36], [10.06, 7.57, 10.34], [3.93, 0.26, 10.0]], "Ge": [[3.47, 2.9, 4.0], [3.62, 7.55, 6.08], [5.32, 8.25, 9.06]], "O": [[11.56, 3.95, 2.23], [1.37, 8.65, 8.15], [9.91, 7.58, 2.97], [3.65, 8.7, 9.83], [0.24, 8.7, 5.64], [4.52, 8.01, 7.5], [8.2, 1.87, 9.09], [6.76, 5.25, 3.99], [8.89, 10.98, 7.85], [7.42, 6.63, 5.98], [7.47, 7.64, 2.75], [6.17, 4.4, 0.73], [3.06, 1.87, 5.48], [5.89, 9.79, 9.69], [7.46, 9.69, 6.09], [9.41, 5.19, 3.62], [4.75, 2.85, 2.74], [5.42, 11.35, 0.39], [7.84, 0.13, 4.14], [9.85, 4.93, 9.35], [9.79, 0.2, 0.75], [10.63, 1.43, 9.98], [0.46, 6.47, 8.94], [9.78, 5.74, 0.81], [3.51, 5.24, 1.56], [9.51, 1.41, 5.95], [0.93, 10.46, 0.57], [0.35, 0.65, 7.36], [9.95, 1.65, 2.92], [2.69, 8.86, 1.94], [0.18, 3.33, 4.94], [4.83, 3.48, 5.32], [7.24, 1.41, 1.75], [1.19, 8.02, 11.13], [10.03, 7.99, 7.65], [4.16, 1.87, 0.52], [0.61, 6.8, 1.68], [5.03, 2.05, 8.08], [8.0, 8.44, 11.62], [3.53, 8.73, 4.88], [9.99, 10.53, 5.41], [7.04, 1.04, 6.76], [2.52, 1.9, 8.3], [5.59, 6.69, 9.91], [7.61, 10.35, 1.53], [2.05, 4.1, 6.95], [11.21, 3.0, 7.54], [0.28, 0.84, 4.37], [7.12, 8.0, 8.37], [10.54, 10.58, 10.16], [3.09, 6.04, 9.36], [10.49, 8.81, 0.85], [6.49, 3.96, 9.38], [2.67, 4.49, 4.24], [4.62, 0.07, 3.11], [0.35, 1.42, 1.14], [7.8, 11.22, 10.57], [0.36, 9.4, 3.11], [2.01, 6.72, 6.3], [0.27, 6.05, 4.12], [9.32, 7.86, 5.2], [11.4, 5.64, 6.71], [1.32, 0.6, 10.27], [9.5, 10.17, 2.95], [4.65, 6.29, 5.4], [2.15, 2.18, 3.0], [4.63, 4.62, 7.56], [0.79, 3.58, 9.68], [5.37, 8.59, 0.56], [7.24, 3.94, 6.71], [4.0, 3.95, 10.65]], "Ta": [[11.3, 1.69, 5.94], [0.24, 2.18, 2.8], [8.25, 11.51, 5.94], [8.2, 8.19, 6.91], [5.32, 1.0, 1.77], [5.97, 4.97, 5.64], [6.49, 9.79, 11.57], [10.56, 9.16, 4.3], [8.71, 0.34, 2.37], [2.16, 7.63, 9.62], [0.22, 7.57, 7.1], [11.48, 0.02, 11.48], [8.82, 8.77, 1.65], [1.0, 8.66, 1.39], [6.86, 2.59, 7.98], [4.83, 5.05, 9.42], [1.18, 4.99, 5.27], [11.42, 4.69, 8.52], [0.66, 1.8, 8.95], [4.46, 3.87, 0.9], [9.12, 0.09, 9.49], [10.87, 5.73, 2.29], [3.51, 2.93, 7.03], [8.3, 6.57, 4.06]]}}, "density": {"method": "The volume that VASP's r²SCAN+rVV10 gave after the learned potential's quench.", "known_error": "It was 4% from the measured density (root mean square) in 45 oxide glasses and dense films.", "g_per_cm3": 6.67}, "thermal_conductivity": {"method": "Calculated by the harmonic theory of Allen and Feldman, in r²SCAN+rVV10 without spin, by our plane-wave PAW DFT code. That relaxed the cell's atoms again at its volume, to 0.003 eV/Å, and found its force constants by perturbation theory, at 500 eV and Γ. They were interpolated to 4×4×4 wavevectors, with the long-ranged forces of the Born charges. A mode's diffusivity sums its couplings to the others by the heat flux, and we gave that sum's delta function a Gaussian's standard deviation of 1 meV, which is four spacings of the lower half of the modes. The modes have Bose–Einstein statistics, and the structure is frozen at every temperature. Anharmonicity, the long free paths of sound waves, any electrons' heat and a film's interfaces are left out.", "known_error": "It usually reads low, and it failed its check on films. For about 55 bulk oxide glasses at room temperature, it gave a median 0.8 of the measured value, and 0.65 to 1.1 for eight in ten. About a quarter of those were measured as diffusivities, which we multiplied by our own heat capacities. For 19 oxide and nitride films the median was 0.8 too, but that range was 0.5 to 1.6, and it predicted the changes between one laboratory's films no better than assuming none. In–Zn and In–Ga–Zn oxides read 0.45 to 0.75, and no oxide of Hf or Zr could be checked. Other temperatures are nearly unchecked, and the cold values can be much lower still, as Si₃N₄'s was at 100 K.", "at_300_k_w_per_m_k": 0.53, "along_x_y_and_z_at_300_k_w_per_m_k": [0.525, 0.487, 0.577], "by_temperature_w_per_m_k": {"100 K": 0.297, "150 K": 0.385, "200 K": 0.448, "250 K": 0.495, "300 K": 0.53, "400 K": 0.576, "500 K": 0.603, "600 K": 0.62}}, "dielectric_response": {"method": "Perturbation theory in r²SCAN+rVV10 by our DFT code, on a shifted 2×2×2 mesh, with the ions' part from the harmonic modes at Γ. One soft mode can dominate that part in a cell.", "known_error": "These weren't themselves checked against measurements. In 356 oxide cells both constants were a median 2% above those of a method in VASP, whose static constant erred by about 25% against measured oxides. That one was 1.6 to 1.8 times too high for five of nine films with much La or Zr, and only 0.4 to 0.6 of the four highest measured constants, those of Nb₂O₅, SrTa₂O₆, LaLuO₃ and a bismuth borate.", "electronic_dielectric_constant": 3.72, "static_dielectric_constant": 15.2, "mean_born_charges_e": {"Ba": 2.91, "Ge": 4.05, "O": -2.29, "Ta": 5.65}}, "run_times": ["r²SCAN+rVV10 relaxation, perturbation theory with a field and Allen–Feldman sums in our DFT code (103 atoms): 736 s on 16 vCPUs (AMD EPYC)."]}